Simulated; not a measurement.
{"formula": "Ti4Mo3", "space_group": "Cm", "property": "relaxed structure and formation energy", "method": {"name": "r²SCAN", "program": "dft", "known_error": "On alloys and other crystals with few anions or none in our tests, it missed measured formation enthalpies by 0.05 eV per atom and volumes by 1.5% on average. Its competing phases and elements may have used any of our builds. Put on one zero, their energies agreed within 0.13 meV per atom in nine of ten, but about one magnetic run in fifty ended in another state."}, "notes": ["A learned potential took the relaxation's first steps, and DFT finished it. No distortion of lower symmetry was looked for, except any that an order of spins or orbitals brings, so the crystal may be unstable against one.", "The hull is built from a list of measured and predicted phases of these elements, in the same method. Most of those were relaxed by a learned potential and then loosely by DFT, which in a few left the potential's cell as it was.", "In our tests the cohesive energies of 22 transition metals missed by 0.4 eV per atom on average, and a compound carries its elements' errors in proportion.", "The states at the Fermi level are averaged over about 0.1 eV.", "A label such as Ti1 counts that element's sites, in the structure's order.", "The formation energy is relative to ω-Ti (lower in r²SCAN than its usual form) and bcc Mo."], "values": {"formation_energy_eV_per_atom": -0.074, "energy_above_hull_meV_per_atom": 31, "cohesive_energy_eV_per_atom": 5.16, "band_gap_eV": 0.0, "states_at_fermi_level_per_eV_per_atom": 1.08, "unenhanced_sommerfeld_coefficient_mJ_per_K2_per_mol_of_atoms": 2.55, "density_g_per_cm3": 7.04, "volume_Å3_per_atom": 16.16, "magnetic_order": "none", "dimensions_of_bonding": 3, "is_polar": true, "nearest_neighbours_Å": {"Ti–Mo": 2.58, "Mo–Mo": 2.64}, "neighbours": {"Ti1": "6 Mo (4 at 2.68 to 2.75 and 2 at 3.14 to 3.40 Å) and 8 Ti at 2.84 to 3.17 Å", "Ti2": "8 Mo at 2.71 to 3.25 Å and 6 Ti at 2.88 to 3.20 Å", "Ti3": "5 Mo (2 at 2.74, 2 at 2.79 and 1 at 3.22 Å) and 9 Ti at 2.89 to 3.20 Å", "Ti4": "5 Mo (2 at 2.58 and 3 at 3.07 to 3.39 Å) and 9 Ti at 2.84 to 3.17 Å", "Mo1": "7 Mo (4 at 2.64 to 2.72 and 3 at 3.17 to 3.36 Å) and 7 Ti at 2.75 to 3.22 Å", "Mo2": "6 Mo (2 at 2.64 and 4 at 3.14 to 3.36 Å) and 8 Ti (6 at 2.68 to 2.78 and 2 at 3.14 to 3.33 Å)", "Mo3": "9 Ti (6 at 2.58 to 2.79 and 3 at 3.25 to 3.40 Å) and 5 Mo (2 at 2.72, 1 at 3.14 and 2 at 3.17 Å)"}, "lowest_mixture_of_other_formulas": [{"formula": "Ti3Mo2", "space_group": "R-3m", "share_of_atoms": 0.893, "formation_energy_eV_per_atom": -0.101, "structure_is_by_analogy": true}, {"formula": "TiMo2", "space_group": "I4/mmm", "share_of_atoms": 0.107, "formation_energy_eV_per_atom": -0.147, "structure_is_from": "OQMD"}], "energy_above_that_mixture_meV_per_atom": 31}, "structure": {"cell": {"a": 10.041, "b": 3.171, "c": 7.195, "beta": 99.04}, "sites": [["Ti", "2a", 0, 0, 0], ["Ti", "2a", 0.134, 0, 0.4001], ["Ti", "2a", 0.2712, 0, 0.8325], ["Ti", "2a", 0.5361, 0, 0.6847], ["Mo", "2a", 0.4106, 0, 0.2665], ["Mo", "2a", 0.7118, 0, 0.1184], ["Mo", "2a", 0.8432, 0, 0.5449]], "relaxed_in": "r²SCAN", "before_relaxation": {"source": "a calculated one from the Alexandria database", "space_group": "Cm", "cell": {"a": 10.071, "b": 3.18, "c": 7.203, "beta": 99.16}, "sites": [["Ti", "2a", 0, 0, 0], ["Ti", "2a", 0.1359, 0, 0.402], ["Ti", "2a", 0.2732, 0, 0.834], ["Ti", "2a", 0.5398, 0, 0.6873], ["Mo", "2a", 0.413, 0, 0.2678], ["Mo", "2a", 0.7122, 0, 0.1189], ["Mo", "2a", 0.8457, 0, 0.5475]]}}, "notes_on_the_results": {"notes": ["Another structure of this formula, one built by analogy with a form of Ti₂Nb₂Mo₃, in space group C2/m, lies 23 meV per atom below the crystal. That structure has a formation energy of −0.097 eV per atom and 16.1 Å³ per atom, and is listed with 7 atoms in its primitive cell. On its own mesh of k-points, that structure's gap is zero in r²SCAN.", "The relaxed crystal is itself among the listed phases, one from Alexandria.", "No lower state came from starting with parallel or opposed spins."]}, "run_times": {"relaxation_and_ground_state": ["The learned potential PET-MAD, first guess at the structure, which DFT may not use (7 atoms): 9 s on 4 vCPUs (Intel Xeon).", "r²SCAN single point, 14 runs (7 atoms): from 8 s (384 k-points, light settings) to 46 s (324 k-points, spin-polarised, light settings) on 4 vCPUs, summing to 6.0 min.", "r²SCAN single point, 4 runs (7 atoms): from 7 s (324 k-points, spin-polarised, light settings) to 18 s (960 k-points) on 16 vCPUs (AMD EPYC), summing to 40 s.", "r²SCAN single point, 2 runs (14 atoms, spin-polarised, light settings): 4 s (192 k-points) and 4 s (162 k-points) on one H100 GPU.", "r²SCAN relaxation (7 atoms, 400 k-points, 7 steps): 30 s on 4 vCPUs (AMD EPYC 9R45).", "r²SCAN single point with band energies (7 atoms, 432 k-points, bands at 514 k-points): 3 s on one H100 GPU.", "Together these used 37 vCPU-minutes and 11 s of an H100."]}}